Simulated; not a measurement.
{"formula": "CaSnSiO5", "space_group": "C2/c", "property": "the elastic constants, and the bulk, shear and Young's moduli", "method": {"name": "small strains, starting from the crystal as relaxed in BEEF-vdW", "program": "VASP 6.6.1", "run_in": "BEEF-vdW", "as_run": ["VASP strained the relaxed crystal, in BEEF-vdW."], "by_quantity": ["bulk modulus: BEEF-vdW, Hill's mean"], "in_general": "The cell is strained slightly along each independent direction, its atoms are relaxed, and the elastic constants are read from the stresses, in the ground state's own method and magnetic order. The moduli are Hill's means for a dense polycrystal at 0 K. They say how a perfect crystal gives at first, and nothing of when it yields or breaks. Our DFT code, VASP or ABINIT gives the forces and stresses, and our own scripts fit the constants to them. Outside our DFT code they also relax the atoms, and they correct VASP's stress for its cutoff."}, "notes": ["VASP strained the relaxed crystal, in BEEF-vdW."], "caution": "Some of these results are doubtful; see the notes after them.", "values": {"bulk_modulus_in_GPa": 108, "shear_modulus_in_GPa": 46, "Young's_modulus_in_GPa": 121}, "structure": {"cell": {"a": 6.806, "b": 9.004, "c": 7.265, "beta": 113.65}, "sites": [["Ca", "4e", 0, 0.3369, 0.25], ["Sn", "4a", 0, 0, 0], ["Si", "4e", 0, 0.6807, 0.25], ["O", "4e", 0, 0.0884, 0.25], ["O", "8f", 0.1083, 0.2144, 0.6283], ["O", "8f", 0.174, 0.4343, 0.9108]], "relaxed_in": "BEEF-vdW", "starting_structure": "a measured one from the Crystallography Open Database"}, "notes_on_the_results": {"notes": ["Elastic constants in GPa (atoms relaxed under strains of about 1%, x along a and y in the plane of a and b): C₁₁ = 154, C₁₂ = 64.9, C₁₃ = 53.8, C₂₂ = 285, C₂₃ = 79.3, C₃₃ = 190, C₄₄ = 39.0, C₅₅ = 75.8, C₆₆ = 34.9, C₁₅ = 31.2, C₂₅ = 3.2, C₃₅ = −13.3, C₄₆ = 25.3.", "A polycrystal, by Hill's mean: bulk modulus 108 GPa, shear modulus 46.0 GPa, Young's modulus 121 GPa, Poisson's ratio 0.31. The crystal is so anisotropic that the mean is only a rough guide, since Reuss's and Voigt's bounds put the shear modulus between 33.3 and 58.7 GPa."]}, "run_times": {"this_calculation": ["The learned potential PET-OMat, finite-difference Hessian to precondition DFT's relaxation, 9 runs (16 atoms): 8 to 11 s each on 4 vCPUs (AMD EPYC), summing to 93 s.", "VASP, BEEF-vdW relaxation in a fixed cell for the elastic constants, 9 runs (16 atoms, 100 k-points): from 2.4 min (3 steps) to 19 min (5 steps) on 32 vCPUs, summing to 65 min.", "Together these used 35 vCPU-hours."]}}